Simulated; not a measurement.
{"formula": "YNi6Si4", "space_group": "P-6m2", "property": "orbital make-up of the electronic states", "method": {"name": "r²SCAN, with Löwdin's projections of the states", "program": "our DFT code", "known_error": "In our tests on 61 crystals, our DFT code and VASP agreed within 0.05 eV on a centre and 1 point on a share nine times in ten, but another choice of orbitals often changes a share by 10 to 60% of itself, and typically moves a centre by 0.1 eV, or by 0.3 for an early metal's d and 0.7 for a metal's p."}, "notes": ["Our DFT code projects the states on free atoms' orbitals, made orthogonal by Löwdin's method, and our own script averages over energy, so counts and shares are approximate.", "A shell's centre is the mean energy of the middle 80% of its filled states, over all its element's atoms, and its marks are the means around their 10% and 90% points. Its count includes its share of the bonds, so a formally empty shell has one too.", "Energies are from the Fermi level, and states are counted down to −12 eV, or −17 for Y 4d and Si 3p. A shell may have gaps between its marks, so its centre is a mean and needn't be a level. Weight in a distant band can pull a mark far out, and the centre too.", "Densities of states are of both spins, and are converged to about 5%, except beside narrow peaks and in dips. Those at the Fermi level are averaged over about 0.1 eV, so beside a steep edge they take in its tail.", "The rest of the states lies in shells that aren't named, such as most elements' outer s, or in no orbital, as between the atoms. Most metals' empty p shells aren't projected on, so their neighbours' counts and shares take in part of that weight.", "The d shell of Y is wide enough to take in part of the neighbours' states, so its weight in the filled states and at the Fermi level can be too high."], "values": {"filled_shells": {"Y 4d": {"electrons_per_atom": 2.4, "centre_eV": -3.25, "lower_mark_eV": -8.0, "upper_mark_eV": -0.5}, "Ni 3d": {"electrons_per_atom": 8.9, "centre_eV": -2.57, "lower_mark_eV": -4.4, "upper_mark_eV": -1.2}, "Si 3p": {"electrons_per_atom": 3.0, "centre_eV": -4.48, "lower_mark_eV": -7.8, "upper_mark_eV": -1.4}}, "states_at_the_fermi_level_per_eV_per_atom": 0.5, "mean_states_per_eV_per_atom_in_ranges_from_the_fermi_level": {"−1.5 to 0 eV": 0.55, "−0.3 to 0 eV": 0.42, "0 to 0.3 eV": 0.59, "0 to 1.5 eV": 0.35}, "shares_at_the_fermi_level_percent": {"Ni 3d": 58, "Si 3p": 21, "Y 4d": 12, "the rest": 9}, "states_at_the_fermi_level_per_eV_per_atom_of_its_element": {"Y 4d": 0.63, "Ni 3d": 0.52, "Si 3p": 0.29}}, "structure": {"cell": {"a": 6.552, "c": 3.681}, "sites": [["Y", "1a", 0, 0, 0], ["Ni", "3j", 0.5352, 0.4648, 0], ["Ni", "3k", 0.2049, 0.7951, 0.5], ["Si", "1c", "1/3", "2/3", 0], ["Si", "3k", 0.8028, 0.1972, 0.5]], "relaxed_in": "r²SCAN", "starting_structure": "a calculated one from the Alexandria database"}, "ground_state": {"method": "r²SCAN", "program": "our DFT code", "energy_above_hull_meV_per_atom": 4, "magnetic_order": "none"}, "notes_on_the_results": {"notes": ["Within 1.5 eV of the Fermi level the density of states, per eV and atom and averaged over about 0.1 eV, is highest (1.00) at the lower end of that range. Within 1.5 eV of the Fermi level it is lowest (0.20) at +1.00 eV."]}, "run_times": {"this_property": ["Our DFT code, r²SCAN single point with density of states (11 atoms, 360 k-points, 2,592-point k-mesh for the density of states): 27 s on 16 vCPUs (AMD EPYC)."]}}